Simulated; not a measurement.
{"formula": "Ba2SrSn2", "space_group": "P4/mbm", "property": "Bader charges", "method": {"name": "r²SCAN, with Bader's analysis of the density", "program": "our DFT code", "known_error": "In our tests on over 100 crystals, our DFT code's and VASP's mean charges of an element differed by 0.01 e in the median, and by about 0.3 e at most, in perchlorates, where our DFT code's match a calculation with all the electrons."}, "notes": ["A Bader charge is not an oxidation state: in a salt it's usually smaller, and in an alloy it also counts how the atoms share the space.", "Our own script averages the atoms' charges, and gives any maximum of the density on a bond between two like atoms of a non-metal or metalloid to those atoms.", "Electrons between the atoms, as in an electride, count as an atom's unless the density has a maximum there.", "The values leave out spin–orbit coupling."], "caution": "The crystal's structure or ground state is in some doubt; see the notes after the results.", "structure": {"cell": {"a": 8.946, "c": 5.184}, "sites": [["Ba", "4g", 0.1724, 0.6724, 0], ["Sr", "2b", 0, 0, 0.5], ["Sn", "4h", 0.3842, 0.8842, 0.5]], "relaxed_in": "r²SCAN", "starting_structure": "a calculated one from the Alexandria database"}, "values": {"mean_charges_e": {"Ba": 1.14, "Sr": 1.06, "Sn": -1.59}, "mean_basin_volumes_Å3": {"Ba": 33.4, "Sr": 31.0, "Sn": 52.8}, "electrons_outside_the_atoms_per_formula_unit": 0.15}, "ground_state": {"method": "r²SCAN", "program": "our DFT code", "energy_above_hull_meV_per_atom": 93, "magnetic_order": "ferromagnetic", "kind_of_order_is_decided_in_this_method": false}, "notes_on_the_results": {"notes": ["The density has maxima away from the nuclei, whose 0.15 electrons per formula unit belong to no atom.", "The remaining notes are on the crystal's structure and ground state.", "The magnetic order is undecided, since a rougher run with opposed spins, which are slight within the atomic spheres, ended near or below parallel spins and wasn't followed up. DFT often gives a metal weak moments that the real one lacks, so this one's may not be real."]}, "run_times": {"this_property": ["Our DFT code, r²SCAN single point with Bader charges (10 atoms, 250 k-points, spin-polarised): 48 s on 16 vCPUs (AMD EPYC)."]}}